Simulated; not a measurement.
{"formula": "CaRu(PO4)2", "space_group": "C2/m", "property": "Mössbauer parameters", "of": {"nucleus": "99Ru"}, "method": {"name": "r²SCAN", "program": "dft", "known_error": "In our tests its isomer shifts missed 11 measured ones by 0.06 mm/s on average, of a range of 1.9."}, "notes": ["The parameters are for atoms at rest. Velocities are for the γ ray of 89.4 keV. The coupling is eQVzz, for the excited level's tabulated quadrupole moment Q of +231 mb (Stone, IAEA, INDC(NDS)-0833, 2021).", "The hyperfine field rests on the calculated magnetic order, leaves out its orbital and dipolar parts, which can be as large, and isn't given as a value. In our tests on two oxides, with parallel spins, it was 0.9 and 2.9 times the measured one.", "The isomer shift is against Ru metal, from the density at the nucleus by a straight line that is fitted to the measured shifts of 11 sites. Four of those are complex ions, which we calculated in salts of our own choice. We haven't compared this nucleus's calculated couplings with measured ones.", "The gradients are those of the magnetic state, whose order, uneven filling of the orbitals or slight distortion can give a site a gradient or an asymmetry that the structure's symmetry forbids.", "The gradient at Ru depends on how its open d shell is filled, which spin–orbit coupling, left out here, can change. In our tests on four salts of Fe with nearly degenerate d orbitals, the splittings were mostly 1.6 to 3 times too large.", "The remaining notes are on the crystal's structure and ground state.", "r²SCAN can choose the wrong magnetic order, or give one to a crystal that really has none."], "caution": "The crystal's structure or ground state is in some doubt; see the notes after the results.", "structure": {"cell": {"a": 7.902, "b": 5.249, "c": 7.035, "beta": 92.2}, "sites": [["Ca", "2a", 0, 0, 0], ["Ru", "2c", 0, 0, 0.5], ["P", "4i", 0.3627, 0, 0.722], ["O", "4i", 0.243, 0, 0.5436], ["O", "4i", 0.2828, 0, 0.9115], ["O", "8j", 0.0243, 0.2564, 0.2899]], "relaxed_in": "r²SCAN", "starting_structure": "a calculated one from the Open Quantum Materials Database"}, "values": {"sites": {"Ru": {"isomer_shift_mm_per_s": -0.32, "quadrupole_coupling_mm_per_s": -1.32, "Vzz_1e21_V_per_m2": -17.1, "asymmetry": 0.78, "Vzz_axis": "at 59° to its shortest bond (to O)", "contact_hyperfine_field_T": null}}}, "ground_state": {"method": "r²SCAN", "program": "dft", "energy_above_hull_meV_per_atom": 17, "magnetic_order": "antiferromagnetic"}, "notes_on_the_results": {"notes": ["At Ru the calculation gives a contact hyperfine field of size 37.1 T.", "By Löwdin's projections, Ru's d orbitals hold 6.10 electrons, and dxy + dx²−y² − (dxz + dyz)/2 − dz² is −0.45, with z along the axis of Vzz. These counts move charge from anions to cations, so they compare only between sites with like neighbours, and to about 0.03 electron. A positive imbalance makes Vzz more positive, but uneven p orbitals, which aren't counted, often outweigh it.", "The remaining notes are on the crystal's structure and ground state.", "Without a U, the gap in r²SCAN of a compound with moments on an open d shell can be several times too narrow.", "The ground state leaves out spin–orbit coupling, which is strong on Ru, and can change or remove the moments, and with them the order and any gap."]}, "run_times": {"this_property": ["r²SCAN single point with electric field gradients (24 atoms, 144 k-points, spin-polarised): 28 s on 16 vCPUs (AMD EPYC).", "r²SCAN single point (24 atoms, 144 k-points, spin-polarised): 44 s on 16 vCPUs (AMD EPYC).", "Together these used 19 vCPU-minutes."]}}